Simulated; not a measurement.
{"fragment": "Si(CH3)3(N(C(CH3)(NCH(CH3)2))(CH(CH3)2))", "formula": "SiC11H26N2", "face": "Co(0001)", "about": "Part of a network of reactions for the thermal atomic layer deposition of Co on itself. The slab was cut from the crystal at rev-vdW-DF2's lattice (a = 2.478, c = 4.003 Å), and is 6.0 Å thick, with its lowest 50% of atoms held. It's a magnet in rev-vdW-DF2, with up to 1.7 μB on an atom, and the learned potentials that proposed its structures take no spin. In rev-vdW-DF2's tests of this slab with Cl, CO and an adatom, a finer k-mesh than the energies' moved an energy of adsorption by up to 0.02 eV (1.2%), a wider cell (where the site was the same) by 0.01 eV (0.7%), and more held layers by 0.02 eV (0.9%), where the percentages are of those energies' mean size. r²SCAN+rVV10 makes the clean slab a stronger magnet than rev-vdW-DF2 does (1.80 μB an atom against 1.67), and can stand apart on it: counted from CH₄ and H₂, it puts a C atom 0.67 eV higher, against at most 0.13 on the pure metals without spin.", "method": "Plane-wave PAW DFT. rev-vdW-DF2 made the structures and vibrations, from starts that learned potentials proposed, and r²SCAN+rVV10, optB88-vdW and RPBE are single points on those structures. optB88-vdW is close kin to rev-vdW-DF2, so their agreement shows little, and RPBE has no dispersion, so it binds large fragments too weakly. A star marks what is adsorbed. Each fragment is alone in its cell on a clean face, where a film that grows is crowded and rough. Energies are electronic, with no zero-point energy unless they say so. The slab is Co100, with its lowest 50 atoms held, in a cell of 1.33 nm² by 25 Å, with a dipole correction. Its k-mesh is 2×2 shifted for structures and 2×2 shifted for energies, which are extrapolated from a Gaussian smearing of 0.2 eV. Each energy had a search for lower electronic states. rev-vdW-DF2's also tested for a magnet, and the other methods have spin only where it found one. Free molecules and solids were relaxed in rev-vdW-DF2 too, in cells and meshes of their own, and each method has one cutoff for them and the slab. Atoms count as bonded within 1.22 times the sum of their covalent radii plus 0.1 Å, and hollows of different stacking aren't told apart. Wavenumbers are with the slab held still, so by the reduced mass the stretch of a bond to one of its atoms is too low, by up to about half where that atom is much the lighter.", "search": "The learned potential PET-MAD relaxed 112 starts, which were made by bringing the free molecule down onto the face, so a form that lies behind a barrier isn't among them. It then tried 96 changes to the lowest. Another learned potential relaxed 144 more starts. DFT relaxed 4 of the proposed structures.", "known_errors": ["Against 9 binding energies of H, O and small molecules on Ru, Rh and Ir, derived from measurements, the mean absolute error was 0.33 eV (29% of the mean size) in rev-vdW-DF2, 0.49 (43%) in r²SCAN+rVV10, 0.33 (29%) in optB88-vdW and 0.29 (25%) in RPBE. In rev-vdW-DF2, all of them were too strong. RPBE's error is mostly that of NH₃ and two alkanes, which it binds too weakly or not at all. In rev-vdW-DF2, 7 differences between them of over 0.2 eV (0.61 on average) were 25% off, and 100% had the right sign. So rev-vdW-DF2 missed our pass mark (0.2 eV and 25%, with differences under 50% off and 85% right in sign). Trends between faces are barely tested. No measured case had a halogen, a precursor or a large ligand, or was on Mo or a compound.", "A random 75 early fragments were searched again, about three times as hard and from another seed. In rev-vdW-DF2 that found a state over 0.1 eV lower (3% of a mean formation energy) in 6 of them, by at most 0.8 eV. The larger ones among them had had about 50 to 65 starts on PET-MAD, where later ones have 112."], "first_starts_that_became_something_else_on_PET-MAD": {"[CH3][CH]([CH3])[N]1[C]2([CH3])[N]([CH]([CH3])[CH3])[Si]12([CH3])[CH3]* + CH3*": 1}, "adsorption_energy_eV": {"reaction": "Si(CH3)3(N(C(CH3)(NCH(CH3)2))(CH(CH3)2))(g) → Si(CH3)3(N(C(CH3)(NCH(CH3)2))(CH(CH3)2))*", "rev-vdW-DF2": -0.95, "r²SCAN+rVV10": -1.17, "optB88-vdW": -1.19, "RPBE": 0.75, "range": "1.94 eV, 191% of their mean size (0.24 eV without RPBE)", "signs": "differ, but only by RPBE's"}, "formation_energy_eV": {"reaction": "11 CH4(g) + 2 NH3(g) + SiH4(g) → Si(CH3)3(N(C(CH3)(NCH(CH3)2))(CH(CH3)2))* + 14 H2(g)", "rev-vdW-DF2": 6.31, "r²SCAN+rVV10": 7.06, "optB88-vdW": 5.91, "RPBE": 10.41, "range": "4.50 eV, 61% of their mean size (1.15 eV without RPBE)", "signs": "agree"}, "desorption": {"about": "Whole, by detailed balance with an ideal gas, assuming that every collision sticks with no barrier, on 15 sites a nm². It may react sooner. The adsorbate's atoms vibrate harmonically on a rigid slab, with imaginary modes and those under 50 cm⁻¹ raised to that, which understates the entropy of what is loosely bound.", "°C": [200, 300, 400], "rev-vdW-DF2_zero_point_change_on_adsorbing_eV": -0.05, "free_energy_of_adsorption_at_10_Pa_eV": {"rev-vdW-DF2": [0.44, 0.73, 1.02], "r²SCAN+rVV10": [0.22, 0.51, 0.8], "optB88-vdW": [0.19, 0.48, 0.77]}, "log10_rate_constant_per_s": {"rev-vdW-DF2": [8.4, 10.1, 11.3], "r²SCAN+rVV10": [6.0, 8.2, 9.6], "optB88-vdW": [5.8, 8.0, 9.4], "range": [2.6, 2.1, 1.9]}, "unbound_at_this_structure_or_too_weakly_bound_for_a_rate_in": ["RPBE"]}, "in_rev-vdW-DF2": {"bonded": "no bond to the slab", "bonds_to_the_slab_Å": "none, and the nearest contact is 2.19 Å", "own_bonds_Å": {"C1–C5": 1.51, "C5–N6": 1.3, "N6–C7": 1.45, "C7–C9": 1.53, "C7–C13": 1.53, "C5–N17": 1.39, "N17–C18": 1.48, "C18–C20": 1.53, "C18–C24": 1.53, "N17–Si28": 1.8, "Si28–C29": 1.89, "Si28–C33": 1.89, "Si28–C37": 1.88}, "bader_charge_e": -0.03, "bader_charges_e": {"C1": -0.01, "C5": 1.02, "N6": -1.14, "C7": 0.38, "C9": 0.02, "C13": 0.02, "N17": -1.41, "C18": 0.35, "C20": 0.01, "C24": 0.02, "Si28": 2.85, "C29": -0.7, "C33": -0.7, "C37": -0.7}, "work_function_eV": {"clean": 5.22, "with_it": 4.47}, "moment_of_the_cell_μB": {"clean": 165.6, "with_it": 165.5}, "largest_move_of_a_slab_atom_Å": 0.03, "wavenumbers_cm-1": "28 38 45 48 58 62 67 84 92 93 105 134 138 160 172 174 183 195 198 209 219 228 237 246 260 267 283 294 307 357 382 423 430 445 480 547 559 612 662 680 686 687 745 772 790 815 829 836 858 873 886 899 921 921 941 984 997 1053 1098 1104 1112 1130 1146 1175 1179 1228 1235 1245 1255 1299 1302 1331 1334 1342 1349 1355 1365 1387 1397 1402 1405 1410 1413 1415 1418 1420 1423 1428 1435 1441 1447 1450 1463 1569 2514 2765 2901 2904 2922 2928 2939 2940 2951 2952 2954 2965 2982 2986 2987 2992 2993 2999 3004 3009 3013 3029 3032 3036 3036 3044", "poses_and_their_eV_above_it_on_the_structures_mesh": [["no bond to the slab", 0.0], ["no bond to the slab", 0.02]], "structure_Å": "C1 0.00 0.00 3.29; H2 0.18 0.99 2.86; H3 0.21 -0.75 2.50; H4 0.73 -0.17 4.09; C5 -1.41 -0.17 3.79; N6 -2.03 -1.31 3.86; C7 -1.47 -2.55 3.37; H8 -1.07 -2.41 2.31; C9 -0.33 -3.10 4.23; H10 -0.68 -3.25 5.26; H11 0.54 -2.43 4.26; H12 0.01 -4.07 3.83; C13 -2.60 -3.58 3.27; H14 -2.23 -4.54 2.86; H15 -3.41 -3.22 2.62; H16 -3.02 -3.77 4.27; N17 -2.17 0.93 4.15; C18 -1.59 2.22 4.62; H19 -2.40 2.66 5.22; C20 -1.31 3.21 3.49; H21 -0.47 2.90 2.85; H22 -1.06 4.20 3.90; H23 -2.20 3.32 2.84; C24 -0.40 2.06 5.57; H25 -0.58 1.27 6.31; H26 0.54 1.84 5.04; H27 -0.25 3.01 6.11; Si28 -3.92 0.61 4.42; C29 -4.77 2.29 4.39; H30 -4.51 2.96 5.22; H31 -4.58 2.82 3.44; H32 -5.86 2.12 4.44; C33 -4.72 -0.37 3.02; H34 -5.69 0.07 2.76; H35 -4.04 -0.30 2.14; H36 -4.84 -1.44 3.26; C37 -4.21 -0.19 6.10; H38 -5.29 -0.30 6.29; H39 -3.79 0.44 6.90; H40 -3.74 -1.18 6.14"}, "run_times": ["a search for a fragment's poses with the learned potential PET-MAD (140 atoms): 1,557 s on 16 vCPUs (AMD EPYC).", "relaxations with a learned potential, and not DFT (140 atoms): 36 s on one shared H100.", "rev-vdW-DF2 relaxation of a slab, 5 runs (100 to 140 atoms): 225 to 3,669 s each on 16 vCPUs (AMD EPYC, Intel Xeon).", "rev-vdW-DF2 single point on a slab, with a search for lower electronic states, 3 runs (100 to 140 atoms): 383 to 685 s each on 16 vCPUs (AMD EPYC, Intel Xeon).", "r²SCAN+rVV10 single point on a slab, with a search for lower electronic states, 2 runs (100 to 140 atoms): 712 to 836 s each on 16 vCPUs (AMD EPYC, Intel Xeon).", "optB88-vdW single point on a slab, with a search for lower electronic states, 2 runs (100 to 140 atoms): 289 to 390 s each on 16 vCPUs (AMD EPYC).", "RPBE single point on a slab, with a search for lower electronic states, 2 runs (100 to 140 atoms): 297 to 492 s each on 16 vCPUs (AMD EPYC).", "rev-vdW-DF2 force constants of an adsorbate by finite differences in the DFT code, 7 runs (140 atoms): 1,922 to 7,135 s each on 16 vCPUs (AMD EPYC, Intel Xeon)."]}